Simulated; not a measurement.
{"formula": "La3Ga4Al7", "space_group": "C2/m", "property": "orbital make-up of the electronic states", "method": {"name": "r²SCAN, with Löwdin's projections of the states", "program": "our DFT code", "known_error": "In our tests on 61 crystals, our DFT code and VASP agreed within 0.05 eV on a centre and 1 point on a share nine times in ten, but another choice of orbitals often changes a share by 10 to 60% of itself, and typically moves a centre by 0.1 eV, or by 0.3 for an early metal's d and 0.7 for a metal's p."}, "notes": ["Our DFT code projects the states on free atoms' orbitals, made orthogonal by Löwdin's method, and our own script averages over energy, so counts and shares are approximate.", "A shell's centre is the mean energy of the middle 80% of its filled states, over all its element's atoms, and its marks are the means around their 10% and 90% points. Its count includes its share of the bonds, so a formally empty shell has one too.", "Energies are from the Fermi level, and states are counted down to −12 eV, or −17 for La 5d, Ga 4s, Ga 4p and Al 3p. A shell may have gaps between its marks, so its centre is a mean and needn't be a level. Weight in a distant band can pull a mark far out, and the centre too.", "Densities of states are of both spins, and are converged to about 5%, except beside narrow peaks and in dips. Those at the Fermi level are averaged over about 0.1 eV, so beside a steep edge they take in its tail.", "The rest of the states lies in shells that aren't named, such as most elements' outer s, or in no orbital, as between the atoms. Most metals' empty p shells aren't projected on, so their neighbours' counts and shares take in part of that weight.", "The d shell of La is wide enough to take in part of the neighbours' states, so its weight in the filled states and at the Fermi level can be too high.", "The f shell of La is empty in the free atom, so its count is mixed in from other states, and its weight in the filled states and at the Fermi level depends much on the projection."], "values": {"filled_shells": {"La 5d": {"electrons_per_atom": 2.4, "centre_eV": -2.55, "lower_mark_eV": -6.8, "upper_mark_eV": -0.6}, "La 4f": {"electrons_per_atom": 0.2, "centre_eV": -1.67, "lower_mark_eV": -4.7, "upper_mark_eV": -0.2}, "Ga 4s": {"electrons_per_atom": 1.0, "centre_eV": -6.95, "lower_mark_eV": -9.3, "upper_mark_eV": -2.6}, "Ga 4p": {"electrons_per_atom": 2.2, "centre_eV": -3.29, "lower_mark_eV": -6.9, "upper_mark_eV": -1.1}, "Al 3p": {"electrons_per_atom": 1.9, "centre_eV": -3.55, "lower_mark_eV": -8.0, "upper_mark_eV": -1.0}}, "states_at_the_fermi_level_per_eV_per_atom": 0.26, "mean_states_per_eV_per_atom_in_ranges_from_the_fermi_level": {"−1.5 to 0 eV": 0.35, "−0.3 to 0 eV": 0.27, "0 to 0.3 eV": 0.36, "0 to 1.5 eV": 0.57}, "shares_at_the_fermi_level_percent": {"Al 3p": 28, "La 5d": 27, "Ga 4p": 17, "La 4f": 8, "Ga 4s": 5, "the rest": 15}, "states_at_the_fermi_level_per_eV_per_atom_of_its_element": {"La 5d": 0.32, "La 4f": 0.096, "Ga 4s": 0.046, "Ga 4p": 0.15, "Al 3p": 0.14}}, "structure": {"cell": {"a": 16.401, "b": 4.367, "c": 10.017, "beta": 126.72}, "sites": [["La", "2a", 0, 0, 0], ["La", "4i", 0.3175, 0, 0.3141], ["Ga", "4i", 0.1341, 0, 0.8595], ["Ga", "4i", 0.3355, 0, 0.7118], ["Al", "2c", 0, 0, 0.5], ["Al", "4i", 0.146, 0, 0.4164], ["Al", "4i", 0.3326, 0, 0.9727], ["Al", "4i", 0.4949, 0, 0.7124]], "relaxed_in": "r²SCAN", "starting_structure": "a calculated one from the Alexandria database"}, "ground_state": {"method": "r²SCAN", "program": "our DFT code", "energy_above_hull_meV_per_atom": 33, "magnetic_order": "none"}, "notes_on_the_results": {"notes": ["Within 1.5 eV of the Fermi level the density of states, per eV and atom and averaged over about 0.1 eV, is highest (0.77) at the upper end of that range. Within 1.5 eV of the Fermi level it is lowest (0.25) at −0.05 eV."]}, "run_times": {"this_property": ["Our DFT code, r²SCAN single point with density of states (14 atoms, 9×9×9 k-mesh, 16×16×16 k-mesh for the density of states): 2.3 min on 16 vCPUs (AMD EPYC)."]}}